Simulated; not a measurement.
{"formula": "Na2GeAs2", "space_group": "Ibam", "property": "effective masses", "method": {"name": "r²SCAN+rVV10 without spin–orbit coupling or phonons, as the bare bands' conductivity masses, averaged over each edge's carriers at 300 K", "program": "The DFT code and BoltzTraP2 26.3.1"}, "notes": ["A carrier's mass is the harmonic mean over directions.", "The distance to the next band is the least at one k-point, among the states within 0.1 eV of the edge.", "Coordinates of k are in the reciprocal axes of the conventional cell."], "caution": "Some of these results are doubtful; see the notes after them.", "structure": {"cell": {"a": 6.598, "b": 11.599, "c": 6.458}, "sites": [["Na", "8j", 0.1495, 0.3636, 0], ["Ge", "4a", 0, 0, 0.25], ["As", "8j", 0.1959, 0.1129, 0]], "relaxed_in": "r²SCAN+rVV10", "starting_structure": "a calculated one, made by putting other elements into a structure from the Materials Project or the Crystallography Open Database and relaxing it with the learned potential PET-OMat"}, "values": {"electron_mass_mₑ": 0.62, "electron_masses_by_direction_mₑ": {"along b": 0.46, "along a": 0.48, "along c": 1.8}, "electron_density_of_states_mass_mₑ": 0.75, "effective_density_of_conduction_states_at_300_K_per_cm3": 1.6e+19, "conduction_bottom_at": "zone-boundary point k = (0, 1, 0)", "distance_to_the_next_conduction_band_eV": 1.44, "hole_mass_mₑ": 1.5, "hole_masses_by_direction_mₑ": {"along c": 1.1, "along a": 1.2, "along b": 4.2}, "hole_density_of_states_mass_mₑ": 2.4, "effective_density_of_valence_states_at_300_K_per_cm3": 9.4e+19, "valence_top_at": "near k = (0.56, 0, 0)", "distance_to_the_next_valence_band_eV": 0.31}, "ground_state": {"method": "r²SCAN+rVV10", "program": "dft", "energy_above_hull_meV_per_atom": 32, "magnetic_order": "none"}, "notes_on_the_results": {"notes": ["The gap of these bands, 0.56 eV, is well under HSE06's with spin–orbit coupling, 1.03, so their edges may be other states than the real ones, or have other shapes.", "The remaining notes are on the crystal's structure and ground state.", "At its size, the gap in r²SCAN+rVV10 is typically 20 to 40% too narrow, by our tests, and can be under half the real one."], "on_the_method": {"known_error": "These bands' gap is far from HSE06's, which our tests don't cover, and a light band's mass can then be off by a factor of two or more."}}, "run_times": {"this_property": ["r²SCAN+rVV10 single point with band energies, 5 runs (10 atoms, 96 k-points): from 7 s (bands at 48 k-points) to 41 s (bands at 320 k-points) on 16 vCPUs (Intel Xeon), summing to 1.9 min.", "r²SCAN+rVV10 single point with band energies (10 atoms, 96 k-points, bands at 4 k-points): 11 s on 4 vCPUs (Intel Xeon).", "BoltzTraP2, band interpolation and Boltzmann transport (10 atoms, 3 bands, 539 irreducible k-points): 26 s on 4 vCPUs (AMD EPYC).", "Together these used 32 vCPU-minutes."]}}